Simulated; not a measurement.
{"formula": "Mg2In5", "space_group": "I4/mmm", "property": "electric field gradients and quadrupole couplings", "method": {"name": "r²SCAN", "program": "dft", "known_error": "In our tests on 74 crystals, 83 quadrupole couplings of various elements lay typically 10% from the measured ones, and within 25% four times in five, though small ones can be far off."}, "notes": ["The gradients are for atoms at rest. Vzz is the tensor's principal value of largest size. A coupling is the size of eQVzz/h, for the isotope's tabulated quadrupole moment Q (Stone, IAEA, INDC(NDS)-0833, 2021). A site's number counts its element's sites in the structure's order.", "Spin–orbit coupling is left out, which can move the gradients at and beside In. In our tests it moved some heavy elements' by next to nothing, and Bi's in Bi₂Se₃ by over half."], "caution": "Some of these results are doubtful; see the notes after them.", "structure": {"cell": {"a": 9.481, "c": 7.889}, "sites": [["Mg", "8h", 0.2037, 0.2037, 0], ["In", "4e", 0, 0, 0.1906], ["In", "16n", 0, 0.2929, 0.316]], "relaxed_in": "r²SCAN", "starting_structure": "a calculated one from the Alexandria database"}, "values": {"sites": {"Mg": {"Vzz_1e21_V_per_m2": -0.2, "asymmetry": 0.39, "isotope": "25Mg", "quadrupole_coupling_size_MHz": 0.964, "highest_NQR_line_MHz": 0.281}, "In1": {"Vzz_1e21_V_per_m2": 2.96, "asymmetry": 0.0, "Vzz_axis": "along c (towards a neighbouring In)", "isotope": "115In", "quadrupole_coupling_size_MHz": 55.2, "highest_NQR_line_MHz": 9.21}, "In2": {"Vzz_1e21_V_per_m2": 6.19, "asymmetry": 0.64, "Vzz_axis": "at 83° to its shortest bond (to In)", "isotope": "115In", "quadrupole_coupling_size_MHz": 115, "highest_NQR_line_MHz": 18.6}}}, "ground_state": {"method": "r²SCAN", "program": "dft", "energy_above_hull_meV_per_atom": 11, "magnetic_order": "none"}, "notes_on_the_results": {"notes": ["At In1, a coarser mesh of k-points changes the gradient by 8%.", "By Löwdin's projections, In1's p orbital along the axis of Vzz holds 0.78 electrons, and the two across it 0.90 each on average; In2's p orbital along the axis of Vzz holds 0.63 electrons, and the two across it 0.85 each on average. These counts move charge from anions to cations, so they compare only between sites with like neighbours, and to about 0.03 electron. In our tests such counts followed large changes of a gradient, but not always those of about 10%.", "At Mg, a coarser mesh of k-points may change the gradient by up to a quarter, or by 0.04 × 10²¹ V/m² where it is small.", "The remaining notes are on the crystal's structure and ground state.", "The crystal lies 11 meV per atom above another structure of this formula, one built by analogy with a form of Ti₂In₅, in space group P4/mbm."]}, "run_times": {"this_property": ["r²SCAN single point with electric field gradients (14 atoms, 8×8×8 k-mesh): 6 s on 16 vCPUs (AMD EPYC).", "r²SCAN single point with electric field gradients (14 atoms, 256 k-points): 33 s on 4 vCPUs (Intel Xeon).", "r²SCAN single point (14 atoms, 256 k-points): 52 s on 4 vCPUs (Intel Xeon).", "Together these used 7.3 vCPU-minutes."]}}